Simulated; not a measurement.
{"formula": "IrV5Te12", "space_group": "Cm", "property": "band gap", "method": {"name": "HSE06, without phonons or spin–orbit coupling", "program": "dft", "known_error": "In our tests HSE06 left no gap in two magnets that are measured to have one of about 1 eV or more."}, "notes": ["The calculation keeps the crystal's symmetry, so it could miss a gap that needs orbitals or charges to order, or atoms to pair.", "The remaining notes are on the crystal's structure and ground state.", "r²SCAN+rVV10 can give a metal moments that are too large, or that the real one lacks, and can choose the wrong order."], "caution": "The crystal's structure or ground state is in some doubt; see the notes after the results.", "structure": {"cell": {"a": 6.201, "b": 11.401, "c": 13.423, "beta": 98.74}, "sites": [["Ir", "2a", 0, 0, 0], ["V", "2a", 0.458, 0, 0.5016], ["V", "4b", 0.4166, 0.1666, 0.0009], ["V", "4b", 0.4593, 0.3334, 0.5004], ["Te", "2a", 0.0802, 0, 0.3744], ["Te", "2a", 0.2632, 0, 0.8659], ["Te", "2a", 0.6665, 0, 0.1109], ["Te", "2a", 0.8367, 0, 0.6273], ["Te", "4b", 0.0806, 0.3344, 0.374], ["Te", "4b", 0.1465, 0.1683, 0.1309], ["Te", "4b", 0.2532, 0.3425, 0.8827], ["Te", "4b", 0.3373, 0.1678, 0.6276]], "relaxed_in": "r²SCAN+rVV10", "starting_structure": "a calculated one from the Alexandria database"}, "values": {"band_gap_eV": 0.0}, "ground_state": {"method": "r²SCAN+rVV10", "program": "dft", "energy_above_hull_meV_per_atom": 101, "band_gap_eV": 0.0, "band_gap_with_spin_orbit_eV": 0.0, "magnetic_order": "ferromagnetic", "kind_of_order_is_decided_in_this_method": false}, "notes_on_the_results": {"notes": ["Neither spin has a gap at the Fermi level in HSE06.", "The remaining notes are on the crystal's structure and ground state.", "The crystal's relaxation began in space group C2/m with 18 atoms in the primitive cell, and didn't keep that symmetry.", "The magnetic order is undecided, since the lowest states are too close to rank with confidence."]}, "run_times": {"this_property": ["HSE06 single point with band energies, 2 runs (18 atoms, 45 k-points, bands at 11 k-points, spin-polarised): 3.2 to 4.8 min each on 32 vCPUs (Intel Xeon).", "PBEsol+U single point, 6 runs (18 atoms, 9 k-points, spin-polarised): 16 to 55 s each on 4 vCPUs, summing to 3.9 min.", "PBEsol+U search for the lowest filling of the orbitals (18 atoms, 9 k-points, spin-polarised, light settings): 13 min on 4 vCPUs (AMD EPYC).", "Together these used 5.3 vCPU-hours."]}}